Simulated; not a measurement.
{"material": "amorphous Ti₀.₉Ga₀.₁O₁.₉₅ on GaN", "family": "amorphous insulators on GaN and silicon carbide", "design": {"channel": "GaN", "host": "Ti", "guest": "Ga", "share": 0.1, "nitrogen": 0}, "what": "one periodic stack of amorphous Ti₀.₉Ga₀.₁O₁.₉₅ and GaN(0001), with two interfaces", "formula": "Ga124Ti34H18N120O83", "method": "Quenched from the melt with the learned potential PET-MAD, and partly relaxed in r²SCAN with the channel's inner planes held. The barriers use this stack's line-up, HSE06 edges for the channel, and dielectric-dependent PBE0 edges for the vibrating glass. The channel is two mirrored halves, whose backs are capped with hydrogen and face each other across a gap.", "check_against_measurements": {"summary": "Barriers for holes were compared with 18 photoemission values from three groups, mostly of simple oxides on GaN. A change of insulator within one group's values was 0.63 eV off, against 1.03 eV for predicting no change, but among the metal oxides alone it was hardly better than predicting no change. Barriers for electrons failed the same check (1.6 eV off, no better than no change), and oxynitrides, the interface's own dipole and the other properties are unchecked.", "properties": {"barrier for holes": {"bar": "missed, with an error in a change of 0.63 eV, where 0.5 was allowed and predicting no change gives 1.03", "least_change_taken_as_resolved": "0.65 eV"}}, "failed": {"barrier for electrons": "an error in a change of 1.63 eV, against a bar of 0.50 and 1.60 for predicting no change"}}, "known_limit": "Against 12 measured cases on GaN and SiC, ten of this method's conduction edges were within about 0.8 eV, as often high as low. MgO's was about 3 eV too low, and that of an oxide of Al and Ti 1.5 eV too high. So a change in the barrier for electrons between insulators was no better than predicting none.", "caveats": ["By our own rule, a cell is partly crystallised if its cations' strongest Bragg peak is over half a perfect crystal's. Glassy ones have 0.15 to 0.4 of it, and some lie between.", "The hybrid's gaps of these glasses can miss those of real films by about 2 eV either way. Silica's is 9.9 eV against a measured 8.9 (Afanas'ev and Stesmans, 2000), and MgO's barriers on GaN are 2.3 eV for holes and 0.1 for electrons, against a measured 1.2 and 2.8 (Supardan and colleagues, 2019)."], "against_photoemission": "This very pair wasn't compared. In the check's TiO₂ on GaN, the insulator's conduction edge over the channel's valence edge is 0.53 eV above one group's measured value, and the barrier for holes is 0.34 eV above one group's measured value. This design may miss by another amount.", "quench_ps": 13.8, "partly_crystallised": false, "strongest_bragg_peak_of_the_cations": 0.285, "barriers_ev": {"electrons": 0.714, "holes": 0.902}, "r2scan_gap_at_one_k_point_ev": 2.034, "largest_force_left_ev_angstrom": 0.134, "structure_from_learned_potential": {"lattice_angstrom": [[9.567, 5.524, 0.0], [-9.567, 5.524, 0.0], [0.0, 0.0, 45.445]], "sites_fractional": [["Ga", 0.9999, 0.497, 0.6188], ["Ga", 0.17, 0.8343, 0.6185], ["Ga", 0.0094, 0.0037, 0.6179], ["Ga", 0.1691, 0.3386, 0.6138], ["Ga", 0.3337, 0.6688, 0.6182], ["Ga", 0.3397, 0.1766, 0.618], ["Ga", 0.5008, 0.5053, 0.6152], ["Ga", 0.6727, 0.8345, 0.6182], ["Ga", 0.5004, 0.0037, 0.6115], ["Ga", 0.6711, 0.3446, 0.6183], ["Ga", 0.8389, 0.6716, 0.6176], ["Ga", 0.8393, 0.1672, 0.6159], ["N", 0.1665, 0.6651, 0.604], ["N", 0.335, 0.0061, 0.6034], ["N", 0.1723, 0.1718, 0.603], ["N", 0.3359, 0.5065, 0.6014], ["N", 0.5043, 0.8373, 0.6046], ["N", 0.5052, 0.3395, 0.6022], ["N", 0.6712, 0.6695, 0.6029], ["N", 0.839, 0.9993, 0.6035], ["N", 0.67, 0.1723, 0.6052], ["N", 0.8386, 0.5049, 0.6033], ["N", 0.0061, 0.8362, 0.6033], ["N", 1.0, 0.3349, 0.6016], ["Ga", 0.166, 0.6657, 0.561], ["Ga", 0.3316, 0.0006, 0.5599], ["Ga", 0.1673, 0.1669, 0.5601], ["Ga", 0.3339, 0.5011, 0.5594], ["Ga", 0.5004, 0.8319, 0.5601], ["Ga", 0.5007, 0.334, 0.56], ["Ga", 0.6677, 0.6668, 0.5602], ["Ga", 0.8345, 0.9993, 0.5604], ["Ga", 0.6685, 0.1694, 0.5601], ["Ga", 0.8346, 0.5011, 0.5606], ["Ga", 0.0007, 0.8334, 0.5605], ["Ga", 0.0002, 0.3346, 0.5595], ["N", 0.0, 0.5, 0.5462], ["N", 0.1667, 0.8333, 0.5462], ["N", 0.0, 0.0, 0.5462], ["N", 0.1667, 0.3333, 0.5462], ["N", 0.3333, 0.6667, 0.5462], ["N", 0.3333, 0.1667, 0.5462], ["N", 0.5, 0.5, 0.5462], ["N", 0.6667, 0.8333, 0.5462], ["N", 0.5, 0.0, 0.5462], ["N", 0.6667, 0.3333, 0.5462], ["N", 0.8333, 0.6667, 0.5462], ["N", 0.8333, 0.1667, 0.5462], ["Ga", 0.0, 0.5, 0.5031], ["Ga", 0.1667, 0.8333, 0.5031], ["Ga", 0.0, 0.0, 0.5031], ["Ga", 0.1667, 0.3333, 0.5031], ["Ga", 0.3333, 0.6667, 0.5031], ["Ga", 0.3333, 0.1667, 0.5031], ["Ga", 0.5, 0.5, 0.5031], ["Ga", 0.6667, 0.8333, 0.5031], ["Ga", 0.5, 0.0, 0.5031], ["Ga", 0.6667, 0.3333, 0.5031], ["Ga", 0.8333, 0.6667, 0.5031], ["Ga", 0.8333, 0.1667, 0.5031], ["N", 0.1667, 0.6667, 0.489], ["N", 0.3333, 1.0, 0.489], ["N", 0.1667, 0.1667, 0.489], ["N", 0.3333, 0.5, 0.489], ["N", 0.5, 0.8333, 0.489], ["N", 0.5, 0.3333, 0.489], ["N", 0.6667, 0.6667, 0.489], ["N", 0.8333, 1.0, 0.489], ["N", 0.6667, 0.1667, 0.489], ["N", 0.8333, 0.5, 0.489], ["N", 0.0, 0.8333, 0.489], ["N", 1.0, 0.3333, 0.489], ["Ga", 0.1667, 0.6667, 0.4459], ["Ga", 0.3333, 1.0, 0.4459], ["Ga", 0.1667, 0.1667, 0.4459], ["Ga", 0.3333, 0.5, 0.4459], ["Ga", 0.5, 0.8333, 0.4459], ["Ga", 0.5, 0.3333, 0.4459], ["Ga", 0.6667, 0.6667, 0.4459], ["Ga", 0.8333, 1.0, 0.4459], ["Ga", 0.6667, 0.1667, 0.4459], ["Ga", 0.8333, 0.5, 0.4459], ["Ga", 0.0, 0.8333, 0.4459], ["Ga", 1.0, 0.3333, 0.4459], ["N", 0.0, 0.5, 0.4319], ["N", 0.1667, 0.8333, 0.4319], ["N", 0.0, 0.0, 0.4319], ["N", 0.1667, 0.3333, 0.4319], ["N", 0.3333, 0.6667, 0.4319], ["N", 0.3333, 0.1667, 0.4319], ["N", 0.5, 0.5, 0.4319], ["N", 0.6667, 0.8333, 0.4319], ["N", 0.5, 0.0, 0.4319], ["N", 0.6667, 0.3333, 0.4319], ["N", 0.8333, 0.6667, 0.4319], ["N", 0.8333, 0.1667, 0.4319], ["Ga", 0.0, 0.5, 0.3888], ["Ga", 0.1667, 0.8333, 0.3888], ["Ga", 0.0, 0.0, 0.3888], ["Ga", 0.1667, 0.3333, 0.3888], ["Ga", 0.3333, 0.6667, 0.3888], ["Ga", 0.3333, 0.1667, 0.3888], ["Ga", 0.5, 0.5, 0.3888], ["Ga", 0.6667, 0.8333, 0.3888], ["Ga", 0.5, 0.0, 0.3888], ["Ga", 0.6667, 0.3333, 0.3888], ["Ga", 0.8333, 0.6667, 0.3888], ["Ga", 0.8333, 0.1667, 0.3888], ["N", 0.1667, 0.6667, 0.3747], ["N", 0.3333, 1.0, 0.3747], ["N", 0.1667, 0.1667, 0.3747], ["N", 0.3333, 0.5, 0.3747], ["N", 0.5, 0.8333, 0.3747], ["N", 0.5, 0.3333, 0.3747], ["N", 0.6667, 0.6667, 0.3747], ["N", 0.8333, 1.0, 0.3747], ["N", 0.6667, 0.1667, 0.3747], ["N", 0.8333, 0.5, 0.3747], ["N", 0.0, 0.8333, 0.3747], ["N", 1.0, 0.3333, 0.3747], ["H", 0.3333, 1.0, 0.3523], ["H", 0.1667, 0.1667, 0.3523], ["H", 0.3333, 0.5, 0.3523], ["H", 0.5, 0.8333, 0.3523], ["H", 0.6667, 0.6667, 0.3523], ["H", 0.6667, 0.1667, 0.3523], ["H", 0.8333, 0.5, 0.3523], ["H", 0.0, 0.8333, 0.3523], ["H", 1.0, 0.3333, 0.3523], ["Ga", 0.9989, 0.5031, 0.9987], ["Ga", 0.165, 0.8343, 0.9993], ["Ga", 0.0009, 0.0018, 0.9998], ["Ga", 0.1657, 0.3344, 0.0016], ["Ga", 0.3317, 0.664, 0.0019], ["Ga", 0.3324, 0.1673, 0.0005], ["Ga", 0.4937, 0.4949, 0.9975], ["Ga", 0.6626, 0.8331, 0.9974], ["Ga", 0.4945, 0.9952, 0.0003], ["Ga", 0.6691, 0.3315, 0.0014], ["Ga", 0.8272, 0.6618, 0.9986], ["Ga", 0.8306, 0.1653, 0.0008], ["N", 0.1661, 0.6688, 0.0138], ["N", 0.3309, 0.0001, 0.0144], ["N", 0.1656, 0.1669, 0.0149], ["N", 0.3324, 0.4979, 0.0151], ["N", 0.4994, 0.8315, 0.0146], ["N", 0.5011, 0.3335, 0.0136], ["N", 0.6599, 0.6647, 0.012], ["N", 0.8312, 0.9963, 0.0134], ["N", 0.6625, 0.1604, 0.0143], ["N", 0.8342, 0.5013, 0.0149], ["N", 0.9943, 0.8311, 0.0129], ["N", 0.9969, 0.3355, 0.014], ["Ga", 0.1663, 0.667, 0.0568], ["Ga", 0.3331, 0.9998, 0.057], ["Ga", 0.1665, 0.1665, 0.0574], ["Ga", 0.334, 0.4997, 0.0574], ["Ga", 0.5008, 0.8333, 0.0571], ["Ga", 0.5002, 0.334, 0.0567], ["Ga", 0.6654, 0.6665, 0.0558], ["Ga", 0.8327, 0.9987, 0.0566], ["Ga", 0.666, 0.1655, 0.0572], ["Ga", 0.8342, 0.5009, 0.0571], ["Ga", 0.9989, 0.8327, 0.0564], ["Ga", 0.9996, 0.3343, 0.0569], ["N", 0.0, 0.5, 0.0712], ["N", 0.1667, 0.8333, 0.0712], ["N", 0.0, 0.0, 0.0712], ["N", 0.1667, 0.3333, 0.0712], ["N", 0.3333, 0.6667, 0.0712], ["N", 0.3333, 0.1667, 0.0712], ["N", 0.5, 0.5, 0.0712], ["N", 0.6667, 0.8333, 0.0712], ["N", 0.5, 0.0, 0.0712], ["N", 0.6667, 0.3333, 0.0712], ["N", 0.8333, 0.6667, 0.0712], ["N", 0.8333, 0.1667, 0.0712], ["Ga", 0.0, 0.5, 0.1143], ["Ga", 0.1667, 0.8333, 0.1143], ["Ga", 0.0, 0.0, 0.1143], ["Ga", 0.1667, 0.3333, 0.1143], ["Ga", 0.3333, 0.6667, 0.1143], ["Ga", 0.3333, 0.1667, 0.1143], ["Ga", 0.5, 0.5, 0.1143], ["Ga", 0.6667, 0.8333, 0.1143], ["Ga", 0.5, 0.0, 0.1143], ["Ga", 0.6667, 0.3333, 0.1143], ["Ga", 0.8333, 0.6667, 0.1143], ["Ga", 0.8333, 0.1667, 0.1143], ["N", 0.1667, 0.6667, 0.1284], ["N", 0.3333, 1.0, 0.1284], ["N", 0.1667, 0.1667, 0.1284], ["N", 0.3333, 0.5, 0.1284], ["N", 0.5, 0.8333, 0.1284], ["N", 0.5, 0.3333, 0.1284], ["N", 0.6667, 0.6667, 0.1284], ["N", 0.8333, 1.0, 0.1284], ["N", 0.6667, 0.1667, 0.1284], ["N", 0.8333, 0.5, 0.1284], ["N", 0.0, 0.8333, 0.1284], ["N", 1.0, 0.3333, 0.1284], ["Ga", 0.1667, 0.6667, 0.1714], ["Ga", 0.3333, 1.0, 0.1714], ["Ga", 0.1667, 0.1667, 0.1714], ["Ga", 0.3333, 0.5, 0.1714], ["Ga", 0.5, 0.8333, 0.1714], ["Ga", 0.5, 0.3333, 0.1714], ["Ga", 0.6667, 0.6667, 0.1714], ["Ga", 0.8333, 1.0, 0.1714], ["Ga", 0.6667, 0.1667, 0.1714], ["Ga", 0.8333, 0.5, 0.1714], ["Ga", 0.0, 0.8333, 0.1714], ["Ga", 1.0, 0.3333, 0.1714], ["N", 0.0, 0.5, 0.1855], ["N", 0.1667, 0.8333, 0.1855], ["N", 0.0, 0.0, 0.1855], ["N", 0.1667, 0.3333, 0.1855], ["N", 0.3333, 0.6667, 0.1855], ["N", 0.3333, 0.1667, 0.1855], ["N", 0.5, 0.5, 0.1855], ["N", 0.6667, 0.8333, 0.1855], ["N", 0.5, 0.0, 0.1855], ["N", 0.6667, 0.3333, 0.1855], ["N", 0.8333, 0.6667, 0.1855], ["N", 0.8333, 0.1667, 0.1855], ["Ga", 0.0, 0.5, 0.2286], ["Ga", 0.1667, 0.8333, 0.2286], ["Ga", 0.0, 0.0, 0.2286], ["Ga", 0.1667, 0.3333, 0.2286], ["Ga", 0.3333, 0.6667, 0.2286], ["Ga", 0.3333, 0.1667, 0.2286], ["Ga", 0.5, 0.5, 0.2286], ["Ga", 0.6667, 0.8333, 0.2286], ["Ga", 0.5, 0.0, 0.2286], ["Ga", 0.6667, 0.3333, 0.2286], ["Ga", 0.8333, 0.6667, 0.2286], ["Ga", 0.8333, 0.1667, 0.2286], ["N", 0.1667, 0.6667, 0.2427], ["N", 0.3333, 1.0, 0.2427], ["N", 0.1667, 0.1667, 0.2427], ["N", 0.3333, 0.5, 0.2427], ["N", 0.5, 0.8333, 0.2427], ["N", 0.5, 0.3333, 0.2427], ["N", 0.6667, 0.6667, 0.2427], ["N", 0.8333, 1.0, 0.2427], ["N", 0.6667, 0.1667, 0.2427], ["N", 0.8333, 0.5, 0.2427], ["N", 0.0, 0.8333, 0.2427], ["N", 1.0, 0.3333, 0.2427], ["H", 0.3333, 1.0, 0.2651], ["H", 0.1667, 0.1667, 0.2651], ["H", 0.3333, 0.5, 0.2651], ["H", 0.5, 0.8333, 0.2651], ["H", 0.6667, 0.6667, 0.2651], ["H", 0.6667, 0.1667, 0.2651], ["H", 0.8333, 0.5, 0.2651], ["H", 0.0, 0.8333, 0.2651], ["H", 1.0, 0.3333, 0.2651], ["Ti", 0.3077, 0.4992, 0.6763], ["O", 0.6518, 0.7476, 0.727], ["O", 0.4226, 0.972, 0.8675], ["O", 0.159, 0.3589, 0.8587], ["Ti", 0.2586, 0.8379, 0.6948], ["O", 0.3249, 0.1007, 0.908], ["O", 0.5649, 0.3461, 0.8074], ["O", 0.5928, 0.395, 0.9175], ["O", 0.9978, 0.9085, 0.8228], ["O", 0.0737, 0.1406, 0.7568], ["O", 0.1589, 0.0964, 0.8626], ["Ti", 0.0782, 0.0132, 0.6944], ["O", 0.0063, 0.3646, 0.7571], ["O", 0.9116, 0.0956, 0.909], ["Ti", 0.0851, 0.5843, 0.9223], ["O", 0.7346, 0.8121, 0.8947], ["Ga", 0.8479, 0.5238, 0.6786], ["O", 0.473, 0.502, 0.6555], ["Ti", 0.694, 0.8794, 0.7566], ["O", 0.3037, 0.3435, 0.9107], ["O", 0.6776, 0.3937, 0.6579], ["O", 0.3707, 0.4041, 0.703], ["O", 0.1012, 0.8787, 0.7743], ["Ga", 0.0877, 0.5318, 0.7279], ["O", 0.3053, 0.8189, 0.8111], ["Ti", 0.3184, 0.4892, 0.9342], ["O", 0.8694, 0.1638, 0.6553], ["O", 0.155, 0.43, 0.7064], ["O", 0.5341, 0.479, 0.7624], ["O", 0.34, 0.6483, 0.9614], ["Ti", 0.1083, 0.3191, 0.784], ["O", 0.9479, 0.1644, 0.8009], ["Ti", 0.4136, 0.2881, 0.9284], ["O", 0.5799, 0.0783, 0.8103], ["O", 0.0293, 0.0385, 0.9581], ["Ti", 0.5059, 0.369, 0.6776], ["O", 0.3255, 0.6662, 0.8572], ["O", 0.4116, 0.1857, 0.7685], ["O", 0.9524, 0.4444, 0.8378], ["Ti", 0.1475, 0.5065, 0.8485], ["O", 0.1176, 0.8635, 0.7122], ["O", 0.9511, 0.5761, 0.7131], ["O", 0.1414, 0.4793, 0.8059], ["Ti", 0.4104, 0.3507, 0.7855], ["O", 0.0532, 0.174, 0.6988], ["O", 0.9601, 0.6427, 0.8102], ["Ti", 0.499, 0.8885, 0.8158], ["O", 0.4206, 0.2744, 0.8596], ["O", 0.0954, 0.6172, 0.8749], ["O", 0.1646, 0.3657, 0.6539], ["Ti", 0.2073, 0.2774, 0.7249], ["O", 0.3198, 0.1617, 0.96], ["Ga", 0.0191, 0.8972, 0.8676], ["O", 0.0459, 0.9067, 0.9078], ["O", 0.7109, 0.4303, 0.8574], ["Ti", 0.5769, 0.4608, 0.8423], ["O", 0.6964, 0.6241, 0.8165], ["Ti", 0.4368, 0.144, 0.729], ["Ti", 0.9813, 0.293, 0.6799], ["Ti", 0.9656, 0.487, 0.7969], ["O", 0.4615, 0.9476, 0.961], ["O", 0.552, 0.8439, 0.7807], ["O", 0.6923, 0.8192, 0.6578], ["O", 0.889, 0.7085, 0.8638], ["Ti", 0.3368, 0.0795, 0.8661], ["O", 0.579, 0.9122, 0.9065], ["Ti", 0.0063, 0.0455, 0.7909], ["O", 0.3906, 0.2182, 0.6568], ["O", 0.6898, 0.5619, 0.6997], ["O", 0.4131, 0.9975, 0.7065], ["O", 0.2553, 0.1403, 0.7166], ["Ti", 0.7439, 0.9368, 0.9205], ["O", 0.6111, 0.1651, 0.7486], ["Ti", 0.5892, 0.2165, 0.7884], ["O", 0.271, 0.7651, 0.9153], ["Ti", 0.1904, 0.893, 0.8131], ["O", 0.1742, 0.8711, 0.8575], ["O", 0.8927, 0.5129, 0.9073], ["O", 0.0731, 0.0073, 0.6558], ["O", 0.856, 0.2894, 0.7082], ["O", 0.3148, 0.0631, 0.8209], ["Ti", 0.7586, 0.473, 0.9382], ["O", 0.191, 0.2115, 0.8066], ["Ga", 0.67, 0.592, 0.7387], ["O", 0.2217, 0.836, 0.6562], ["Ti", 0.0234, 0.7417, 0.7457], ["O", 0.1576, 0.3389, 0.9609], ["O", 0.0086, 0.5412, 0.9588], ["Ti", 0.8577, 0.7332, 0.8022], ["O", 0.7049, 0.329, 0.9624], ["Ti", 0.8046, 0.2309, 0.7454], ["O", 0.7879, 0.6218, 0.9592], ["O", 0.441, 0.4504, 0.9579], ["Ti", 0.2519, 0.2702, 0.8458], ["Ti", 0.0046, 0.1858, 0.9421], ["O", 0.7793, 0.0576, 0.7439], ["O", 0.9001, 0.8864, 0.7046], ["Ti", 0.7556, 0.7514, 0.6851], ["Ti", 0.5569, 0.7313, 0.8778], ["O", 0.8522, 0.1525, 0.9608], ["O", 0.2452, 0.6957, 0.715], ["O", 0.5446, 0.3006, 0.7111], ["O", 0.2711, 0.3816, 0.7609], ["O", 0.153, 0.8567, 0.9595], ["O", 0.6462, 0.8452, 0.9562], ["O", 0.399, 0.4283, 0.8209], ["O", 0.348, 0.659, 0.6584], ["O", 0.793, 0.3421, 0.782], ["O", 0.1398, 0.4639, 0.9167], ["O", 0.0708, 0.6193, 0.7632], ["Ti", 0.4499, 0.8136, 0.9382], ["Ti", 0.2809, 0.7899, 0.8748], ["O", 0.9631, 0.4567, 0.6589], ["O", 0.4364, 0.6439, 0.9117], ["O", 0.8394, 0.6677, 0.7592], ["O", 0.5819, 0.8389, 0.8435], ["Ti", 0.1633, 0.9912, 0.9369], ["Ti", 0.8916, 0.5518, 0.8658], ["O", 0.8563, 0.6841, 0.6585], ["O", 0.5475, 0.5737, 0.8668], ["O", 0.8302, 0.8796, 0.7804]]}, "structure_after_r2scan": {"lattice_angstrom": [[9.567, 5.524, 0.0], [-9.567, 5.524, 0.0], [0.0, 0.0, 45.445]], "sites_fractional": [["Ga", 0.9972, 0.4937, 0.6194], ["Ga", 0.1674, 0.8305, 0.6188], ["Ga", 0.0079, 0.0011, 0.6178], ["Ga", 0.1671, 0.3353, 0.6141], ["Ga", 0.3313, 0.6656, 0.6196], ["Ga", 0.3375, 0.1727, 0.6182], ["Ga", 0.4992, 0.5022, 0.616], ["Ga", 0.6703, 0.8309, 0.6186], ["Ga", 0.4996, 0.0012, 0.6117], ["Ga", 0.6688, 0.3416, 0.6185], ["Ga", 0.8367, 0.6687, 0.6181], ["Ga", 0.8375, 0.1642, 0.6163], ["N", 0.1649, 0.6619, 0.6043], ["N", 0.3331, 0.0022, 0.6037], ["N", 0.171, 0.1693, 0.6029], ["N", 0.3343, 0.5043, 0.6021], ["N", 0.5019, 0.8337, 0.6049], ["N", 0.503, 0.3365, 0.6024], ["N", 0.6693, 0.6664, 0.6031], ["N", 0.8367, 0.9962, 0.6036], ["N", 0.6689, 0.1701, 0.605], ["N", 0.8368, 0.5023, 0.6036], ["N", 0.004, 0.8331, 0.6034], ["N", 0.9984, 0.3324, 0.6019], ["Ga", 0.1659, 0.6651, 0.5613], ["Ga", 0.3313, 0.0003, 0.5601], ["Ga", 0.1672, 0.1668, 0.5602], ["Ga", 0.3338, 0.501, 0.5599], ["Ga", 0.5, 0.8312, 0.5604], ["Ga", 0.5005, 0.3339, 0.5602], ["Ga", 0.6675, 0.6663, 0.5605], ["Ga", 0.8342, 0.9989, 0.5606], ["Ga", 0.6684, 0.1692, 0.5602], ["Ga", 0.8345, 0.501, 0.5609], ["Ga", 0.0003, 0.8328, 0.5607], ["Ga", 0.0, 0.3344, 0.5598], ["N", 0.0, 0.5, 0.5462], ["N", 0.1667, 0.8333, 0.5462], ["N", 0.0, 0.0, 0.5462], ["N", 0.1667, 0.3333, 0.5462], ["N", 0.3333, 0.6667, 0.5462], ["N", 0.3333, 0.1667, 0.5462], ["N", 0.5, 0.5, 0.5462], ["N", 0.6667, 0.8333, 0.5462], ["N", 0.5, 0.0, 0.5462], ["N", 0.6667, 0.3333, 0.5462], ["N", 0.8333, 0.6667, 0.5462], ["N", 0.8333, 0.1667, 0.5462], ["Ga", 0.0, 0.5, 0.5031], ["Ga", 0.1667, 0.8333, 0.5031], ["Ga", 0.0, 0.0, 0.5031], ["Ga", 0.1667, 0.3333, 0.5031], ["Ga", 0.3333, 0.6667, 0.5031], ["Ga", 0.3333, 0.1667, 0.5031], ["Ga", 0.5, 0.5, 0.5031], ["Ga", 0.6667, 0.8333, 0.5031], ["Ga", 0.5, 0.0, 0.5031], ["Ga", 0.6667, 0.3333, 0.5031], ["Ga", 0.8333, 0.6667, 0.5031], ["Ga", 0.8333, 0.1667, 0.5031], ["N", 0.1667, 0.6667, 0.489], ["N", 0.3333, 1.0, 0.489], ["N", 0.1667, 0.1667, 0.489], ["N", 0.3333, 0.5, 0.489], ["N", 0.5, 0.8333, 0.489], ["N", 0.5, 0.3333, 0.489], ["N", 0.6667, 0.6667, 0.489], ["N", 0.8333, 1.0, 0.489], ["N", 0.6667, 0.1667, 0.489], ["N", 0.8333, 0.5, 0.489], ["N", 0.0, 0.8333, 0.489], ["N", 1.0, 0.3333, 0.489], ["Ga", 0.1667, 0.6667, 0.4459], ["Ga", 0.3333, 1.0, 0.4459], ["Ga", 0.1667, 0.1667, 0.4459], ["Ga", 0.3333, 0.5, 0.4459], ["Ga", 0.5, 0.8333, 0.4459], ["Ga", 0.5, 0.3333, 0.4459], ["Ga", 0.6667, 0.6667, 0.4459], ["Ga", 0.8333, 1.0, 0.4459], ["Ga", 0.6667, 0.1667, 0.4459], ["Ga", 0.8333, 0.5, 0.4459], ["Ga", 0.0, 0.8333, 0.4459], ["Ga", 1.0, 0.3333, 0.4459], ["N", 0.0, 0.5, 0.4319], ["N", 0.1667, 0.8333, 0.4319], ["N", 0.0, 0.0, 0.4319], ["N", 0.1667, 0.3333, 0.4319], ["N", 0.3333, 0.6667, 0.4319], ["N", 0.3333, 0.1667, 0.4319], ["N", 0.5, 0.5, 0.4319], ["N", 0.6667, 0.8333, 0.4319], ["N", 0.5, 0.0, 0.4319], ["N", 0.6667, 0.3333, 0.4319], ["N", 0.8333, 0.6667, 0.4319], ["N", 0.8333, 0.1667, 0.4319], ["Ga", 0.0, 0.5, 0.3888], ["Ga", 0.1667, 0.8333, 0.3888], ["Ga", 0.0, 0.0, 0.3888], ["Ga", 0.1667, 0.3333, 0.3888], ["Ga", 0.3333, 0.6667, 0.3888], ["Ga", 0.3333, 0.1667, 0.3888], ["Ga", 0.5, 0.5, 0.3888], ["Ga", 0.6667, 0.8333, 0.3888], ["Ga", 0.5, 0.0, 0.3888], ["Ga", 0.6667, 0.3333, 0.3888], ["Ga", 0.8333, 0.6667, 0.3888], ["Ga", 0.8333, 0.1667, 0.3888], ["N", 0.1667, 0.6667, 0.3747], ["N", 0.3333, 1.0, 0.3747], ["N", 0.1667, 0.1667, 0.3747], ["N", 0.3333, 0.5, 0.3747], ["N", 0.5, 0.8333, 0.3747], ["N", 0.5, 0.3333, 0.3747], ["N", 0.6667, 0.6667, 0.3747], ["N", 0.8333, 1.0, 0.3747], ["N", 0.6667, 0.1667, 0.3747], ["N", 0.8333, 0.5, 0.3747], ["N", 0.0, 0.8333, 0.3747], ["N", 1.0, 0.3333, 0.3747], ["H", 0.3333, 1.0, 0.3523], ["H", 0.1667, 0.1667, 0.3523], ["H", 0.3333, 0.5, 0.3523], ["H", 0.5, 0.8333, 0.3523], ["H", 0.6667, 0.6667, 0.3523], ["H", 0.6667, 0.1667, 0.3523], ["H", 0.8333, 0.5, 0.3523], ["H", 0.0, 0.8333, 0.3523], ["H", 1.0, 0.3333, 0.3523], ["Ga", 0.9995, 0.5046, 0.9983], ["Ga", 0.1654, 0.8345, 0.0001], ["Ga", 0.0013, 0.0022, 0.0004], ["Ga", 0.1648, 0.3352, 0.0013], ["Ga", 0.3318, 0.6648, 0.0019], ["Ga", 0.333, 0.168, 0.0012], ["Ga", 0.4933, 0.495, 0.998], ["Ga", 0.6627, 0.8333, 0.9978], ["Ga", 0.4945, 0.9953, 0.0004], ["Ga", 0.6714, 0.3329, 0.0009], ["Ga", 0.8268, 0.6618, 0.9988], ["Ga", 0.8313, 0.1655, 0.0011], ["N", 0.1661, 0.6688, 0.014], ["N", 0.3315, 0.0006, 0.0147], ["N", 0.1661, 0.1686, 0.0149], ["N", 0.3318, 0.4982, 0.015], ["N", 0.4995, 0.8317, 0.0147], ["N", 0.5029, 0.3343, 0.0135], ["N", 0.66, 0.6648, 0.0122], ["N", 0.8316, 0.9966, 0.0137], ["N", 0.6631, 0.1612, 0.0141], ["N", 0.8352, 0.5022, 0.0148], ["N", 0.9946, 0.8314, 0.0131], ["N", 0.9968, 0.3364, 0.0139], ["Ga", 0.1662, 0.6668, 0.0569], ["Ga", 0.3332, 0.9999, 0.0572], ["Ga", 0.1666, 0.167, 0.0575], ["Ga", 0.3337, 0.4997, 0.0574], ["Ga", 0.5007, 0.8333, 0.0571], ["Ga", 0.5007, 0.3342, 0.0567], ["Ga", 0.6654, 0.6665, 0.0559], ["Ga", 0.8327, 0.9987, 0.0568], ["Ga", 0.6659, 0.1657, 0.0571], ["Ga", 0.8343, 0.5009, 0.0571], ["Ga", 0.9988, 0.8326, 0.0565], ["Ga", 0.9996, 0.3346, 0.0569], ["N", 0.0, 0.5, 0.0712], ["N", 0.1667, 0.8333, 0.0712], ["N", 0.0, 0.0, 0.0712], ["N", 0.1667, 0.3333, 0.0712], ["N", 0.3333, 0.6667, 0.0712], ["N", 0.3333, 0.1667, 0.0712], ["N", 0.5, 0.5, 0.0712], ["N", 0.6667, 0.8333, 0.0712], ["N", 0.5, 0.0, 0.0712], ["N", 0.6667, 0.3333, 0.0712], ["N", 0.8333, 0.6667, 0.0712], ["N", 0.8333, 0.1667, 0.0712], ["Ga", 0.0, 0.5, 0.1143], ["Ga", 0.1667, 0.8333, 0.1143], ["Ga", 0.0, 0.0, 0.1143], ["Ga", 0.1667, 0.3333, 0.1143], ["Ga", 0.3333, 0.6667, 0.1143], ["Ga", 0.3333, 0.1667, 0.1143], ["Ga", 0.5, 0.5, 0.1143], ["Ga", 0.6667, 0.8333, 0.1143], ["Ga", 0.5, 0.0, 0.1143], ["Ga", 0.6667, 0.3333, 0.1143], ["Ga", 0.8333, 0.6667, 0.1143], ["Ga", 0.8333, 0.1667, 0.1143], ["N", 0.1667, 0.6667, 0.1284], ["N", 0.3333, 1.0, 0.1284], ["N", 0.1667, 0.1667, 0.1284], ["N", 0.3333, 0.5, 0.1284], ["N", 0.5, 0.8333, 0.1284], ["N", 0.5, 0.3333, 0.1284], ["N", 0.6667, 0.6667, 0.1284], ["N", 0.8333, 1.0, 0.1284], ["N", 0.6667, 0.1667, 0.1284], ["N", 0.8333, 0.5, 0.1284], ["N", 0.0, 0.8333, 0.1284], ["N", 1.0, 0.3333, 0.1284], ["Ga", 0.1667, 0.6667, 0.1714], ["Ga", 0.3333, 1.0, 0.1714], ["Ga", 0.1667, 0.1667, 0.1714], ["Ga", 0.3333, 0.5, 0.1714], ["Ga", 0.5, 0.8333, 0.1714], ["Ga", 0.5, 0.3333, 0.1714], ["Ga", 0.6667, 0.6667, 0.1714], ["Ga", 0.8333, 1.0, 0.1714], ["Ga", 0.6667, 0.1667, 0.1714], ["Ga", 0.8333, 0.5, 0.1714], ["Ga", 0.0, 0.8333, 0.1714], ["Ga", 1.0, 0.3333, 0.1714], ["N", 0.0, 0.5, 0.1855], ["N", 0.1667, 0.8333, 0.1855], ["N", 0.0, 0.0, 0.1855], ["N", 0.1667, 0.3333, 0.1855], ["N", 0.3333, 0.6667, 0.1855], ["N", 0.3333, 0.1667, 0.1855], ["N", 0.5, 0.5, 0.1855], ["N", 0.6667, 0.8333, 0.1855], ["N", 0.5, 0.0, 0.1855], ["N", 0.6667, 0.3333, 0.1855], ["N", 0.8333, 0.6667, 0.1855], ["N", 0.8333, 0.1667, 0.1855], ["Ga", 0.0, 0.5, 0.2286], ["Ga", 0.1667, 0.8333, 0.2286], ["Ga", 0.0, 0.0, 0.2286], ["Ga", 0.1667, 0.3333, 0.2286], ["Ga", 0.3333, 0.6667, 0.2286], ["Ga", 0.3333, 0.1667, 0.2286], ["Ga", 0.5, 0.5, 0.2286], ["Ga", 0.6667, 0.8333, 0.2286], ["Ga", 0.5, 0.0, 0.2286], ["Ga", 0.6667, 0.3333, 0.2286], ["Ga", 0.8333, 0.6667, 0.2286], ["Ga", 0.8333, 0.1667, 0.2286], ["N", 0.1667, 0.6667, 0.2427], ["N", 0.3333, 1.0, 0.2427], ["N", 0.1667, 0.1667, 0.2427], ["N", 0.3333, 0.5, 0.2427], ["N", 0.5, 0.8333, 0.2427], ["N", 0.5, 0.3333, 0.2427], ["N", 0.6667, 0.6667, 0.2427], ["N", 0.8333, 1.0, 0.2427], ["N", 0.6667, 0.1667, 0.2427], ["N", 0.8333, 0.5, 0.2427], ["N", 0.0, 0.8333, 0.2427], ["N", 1.0, 0.3333, 0.2427], ["H", 0.3333, 1.0, 0.2651], ["H", 0.1667, 0.1667, 0.2651], ["H", 0.3333, 0.5, 0.2651], ["H", 0.5, 0.8333, 0.2651], ["H", 0.6667, 0.6667, 0.2651], ["H", 0.6667, 0.1667, 0.2651], ["H", 0.8333, 0.5, 0.2651], ["H", 0.0, 0.8333, 0.2651], ["H", 1.0, 0.3333, 0.2651], ["Ti", 0.3003, 0.4875, 0.6768], ["O", 0.6531, 0.7341, 0.7283], ["O", 0.4297, 0.9789, 0.8701], ["O", 0.1596, 0.3516, 0.8604], ["Ti", 0.2398, 0.8298, 0.6958], ["O", 0.3257, 0.1034, 0.9092], ["O", 0.5631, 0.3342, 0.8087], ["O", 0.5934, 0.399, 0.9183], ["O", 0.0163, 0.9045, 0.8185], ["O", 0.0699, 0.1205, 0.7573], ["O", 0.1542, 0.0924, 0.8633], ["Ti", 0.0669, 0.0071, 0.6942], ["O", 0.0024, 0.3394, 0.7565], ["O", 0.9113, 0.089, 0.9095], ["Ti", 0.0874, 0.5947, 0.9218], ["O", 0.7294, 0.8017, 0.8966], ["Ga", 0.8372, 0.5141, 0.6796], ["O", 0.4711, 0.4961, 0.6561], ["Ti", 0.6856, 0.8605, 0.7583], ["O", 0.2996, 0.3423, 0.9119], ["O", 0.6703, 0.3837, 0.6581], ["O", 0.3624, 0.3919, 0.7031], ["O", 0.1412, 0.8615, 0.7736], ["Ga", 0.0639, 0.5053, 0.7302], ["O", 0.3067, 0.8083, 0.8201], ["Ti", 0.3127, 0.4886, 0.9345], ["O", 0.863, 0.1586, 0.6556], ["O", 0.1537, 0.4372, 0.706], ["O", 0.5458, 0.4751, 0.7627], ["O", 0.3367, 0.6501, 0.9615], ["Ti", 0.109, 0.3133, 0.7857], ["O", 0.9442, 0.1624, 0.8017], ["Ti", 0.415, 0.2939, 0.9297], ["O", 0.5764, 0.0616, 0.8101], ["O", 0.0336, 0.0398, 0.9591], ["Ti", 0.4983, 0.3588, 0.6782], ["O", 0.3293, 0.6515, 0.8608], ["O", 0.4073, 0.1796, 0.7688], ["O", 0.9496, 0.4272, 0.8414], ["Ti", 0.1497, 0.5004, 0.8502], ["O", 0.1008, 0.8582, 0.7113], ["O", 0.9301, 0.5501, 0.715], ["O", 0.1361, 0.4688, 0.8076], ["Ti", 0.4164, 0.3492, 0.7852], ["O", 0.0504, 0.173, 0.6999], ["O", 0.9389, 0.6154, 0.8149], ["Ti", 0.4992, 0.8737, 0.8161], ["O", 0.4188, 0.2744, 0.861], ["O", 0.1006, 0.6274, 0.8721], ["O", 0.1591, 0.3543, 0.6542], ["Ti", 0.2021, 0.2635, 0.7262], ["O", 0.3227, 0.1624, 0.9608], ["Ga", 0.0251, 0.9, 0.8701], ["O", 0.0465, 0.9019, 0.9099], ["O", 0.7147, 0.4351, 0.8585], ["Ti", 0.5731, 0.4536, 0.8432], ["O", 0.6882, 0.6161, 0.8168], ["Ti", 0.432, 0.1338, 0.7299], ["Ti", 0.9754, 0.2893, 0.6799], ["Ti", 0.9506, 0.4644, 0.8007], ["O", 0.464, 0.9492, 0.9611], ["O", 0.5361, 0.8165, 0.7807], ["O", 0.6779, 0.807, 0.6582], ["O", 0.891, 0.7211, 0.8616], ["Ti", 0.3409, 0.0793, 0.8684], ["O", 0.5796, 0.9124, 0.9069], ["Ti", 0.998, 0.0391, 0.7917], ["O", 0.3831, 0.2089, 0.6572], ["O", 0.6882, 0.5521, 0.7004], ["O", 0.3978, 0.9828, 0.7072], ["O", 0.2492, 0.1299, 0.7172], ["Ti", 0.7412, 0.9322, 0.9213], ["O", 0.6027, 0.1515, 0.7491], ["Ti", 0.58, 0.2007, 0.7893], ["O", 0.2747, 0.7701, 0.9136], ["Ti", 0.2016, 0.8988, 0.8145], ["O", 0.1823, 0.8813, 0.8593], ["O", 0.9001, 0.5284, 0.9061], ["O", 0.0693, 0.0052, 0.6556], ["O", 0.8512, 0.2724, 0.7091], ["O", 0.3288, 0.0668, 0.8217], ["Ti", 0.7633, 0.478, 0.9374], ["O", 0.1835, 0.203, 0.8074], ["Ga", 0.6885, 0.5877, 0.7399], ["O", 0.2086, 0.8233, 0.6569], ["Ti", 0.0445, 0.7313, 0.7467], ["O", 0.1519, 0.3416, 0.9607], ["O", 0.0134, 0.5461, 0.9583], ["Ti", 0.8537, 0.7224, 0.8041], ["O", 0.7153, 0.336, 0.9621], ["Ti", 0.7971, 0.2136, 0.7466], ["O", 0.7894, 0.6223, 0.9594], ["O", 0.4366, 0.4491, 0.9586], ["Ti", 0.2499, 0.2648, 0.8459], ["Ti", 0.0034, 0.1805, 0.9423], ["O", 0.7703, 0.0405, 0.7465], ["O", 0.8861, 0.8881, 0.7025], ["Ti", 0.7443, 0.7411, 0.6853], ["Ti", 0.5536, 0.7227, 0.879], ["O", 0.8523, 0.1485, 0.9611], ["O", 0.1998, 0.6989, 0.7241], ["O", 0.5374, 0.2885, 0.7113], ["O", 0.2705, 0.3693, 0.7617], ["O", 0.1594, 0.8575, 0.9602], ["O", 0.6463, 0.8433, 0.9567], ["O", 0.3973, 0.4219, 0.8205], ["O", 0.3377, 0.6503, 0.66], ["O", 0.7852, 0.3188, 0.7834], ["O", 0.1443, 0.4758, 0.9151], ["O", 0.043, 0.5816, 0.7671], ["Ti", 0.4465, 0.8147, 0.9378], ["Ti", 0.2885, 0.7905, 0.8724], ["O", 0.9574, 0.4501, 0.6594], ["O", 0.4402, 0.6446, 0.9135], ["O", 0.8559, 0.6735, 0.7612], ["O", 0.5837, 0.835, 0.8448], ["Ti", 0.1684, 0.9924, 0.9382], ["Ti", 0.8965, 0.561, 0.8632], ["O", 0.8481, 0.6762, 0.659], ["O", 0.5435, 0.565, 0.8678], ["O", 0.82, 0.8693, 0.7837]]}, "definitions": "The barrier for holes is the channel's valence edge less the insulator's, and that for electrons is the insulator's conduction edge less the channel's. By our own rule, the glass's valence edge passes over one filled level for every 20 anions, which in oxides usually puts it 0.2 to 0.7 eV under the highest, and with nitrogen can put it further. Its conduction edge passes over up to as many empty levels that are spread over fewer than ten atoms.", "run_times": ["r²SCAN and HSE06 on the channel's crystal (4 atoms): 11 s on 16 vCPUs (Intel Xeon).", "melt, quench and vibrations of the glass with PET-MAD, 6 runs (106 atoms): 951 to 2,328 s each on 4 vCPUs (AMD EPYC, Intel Xeon).", "r²SCAN relaxation of the glass in the DFT code, 6 runs (106 atoms): 289 to 1,192 s each on 16 vCPUs (AMD EPYC, Intel Xeon).", "levels of the glass in the DFT code, once with HSE06 and twice with dielectric-dependent PBE0, 6 runs (106 atoms): 273 to 682 s each on 16 vCPUs (AMD EPYC, Intel Xeon).", "melt and quench of the insulator on the channel with PET-MAD, 10 runs (289 atoms): 696 to 1,691 s each on 16 vCPUs (AMD EPYC, Intel Xeon).", "r²SCAN relaxation of the stack in the DFT code, 10 runs (379 atoms): 372 to 1,015 s each on 16 vCPUs (AMD EPYC, Intel Xeon)."]}